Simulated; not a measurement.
{"formula": "K2USnSe4", "space_group": "P2/m", "property": "refractive index and optical absorption", "method": {"name": "r²SCAN+rVV10 by independent particles, moved to HSE06's gap, without excitons, local fields, phonons or spin–orbit coupling", "program": "dft", "known_error": "We have no test on magnets, and in our tests on 54 other crystals with direct gaps over 1.2 eV, it missed the refractive index measured below the gap by 3% on average."}, "notes": ["In a magnet one shift for all transitions is crude, and those within an ion's own shell, which colour many such crystals, are missing. With uranium, spin–orbit coupling could lower the edge by anything from almost nothing to about 1.2 eV, and no value from this spectrum is corrected for that. If p, d or f levels of uranium form a band edge, spin–orbit coupling mixes them, which can brighten a weak or forbidden transition, though not one that parity forbids, and can shrink the spread between polarisations. r²SCAN+rVV10 misplaces the f levels of uranium, so the transitions from or to them are unreliable.", "Spin–orbit coupling, which is left out, splits a partly filled f shell, and may change the gap and this spectrum markedly.", "The onsets share the error of HSE06's gap. We have no test on such magnets, and in our tests on four magnetic dioxides of actinides HSE06 missed the measured gap by 0.3 eV on average.", "The remaining notes are on the crystal's structure and ground state.", "A partly filled 5f shell has several states in r²SCAN, and a calculation can end in one that is up to 0.1 eV per atom above the lowest, with another gap and another ranking of the magnetic orders.", "The ground state's moments on uranium are the spins alone, without the orbital moments that spin–orbit coupling brings. The real moments on uranium, and their order, may be quite different, or they may vanish.", "r²SCAN puts the filled 5f levels of uranium too high and the empty ones too low, so the real gap may be much wider than r²SCAN's.", "With spin–orbit coupling a gap in r²SCAN+rVV10 is usually too narrow, so it needn't be nearer the real one than the gap without.", "r²SCAN+rVV10 can choose the wrong magnetic order, or give one to a crystal that really has none."], "values": {"refractive_index_at_long_wavelengths": 2.55, "electronic_permittivity": 6.48, "refractive_index_at_589_nm": 2.98, "refractive_index_at_589_nm_by_polarisation": {"perpendicular to the ab plane": 2.49, "along b": 3.17, "along a": 3.21}, "birefringence_at_long_wavelengths": 0.369, "birefringence_at_589_nm": 0.726, "abbe_number": null, "onset_of_direct_absorption_at_1_per_μm_eV": 2.01, "onset_above_band_gap_eV": 0.4, "onset_of_direct_absorption_at_10_per_μm_eV": 2.34, "direct_absorption_at_589_nm_per_μm": 2.8, "efficiency_of_an_ideal_solar_cell_0.5_μm_thick_by_direct_absorption_percent": 18.9}, "structure": {"cell": {"a": 7.511, "b": 4.288, "c": 7.8, "beta": 107.84}, "sites": [["K", "1a", 0, 0, 0], ["K", "1e", 0.5, 0.5, 0], ["U", "1f", 0, 0.5, 0.5], ["Sn", "1g", 0.5, 0, 0.5], ["Se", "2m", 0.2252, 0, 0.7076], ["Se", "2n", 0.2445, 0.5, 0.2916]], "relaxed_in": "r²SCAN+rVV10", "starting_structure": "a calculated one from the Alexandria database"}, "ground_state": {"method": "r²SCAN+rVV10", "program": "dft", "energy_above_hull_meV_per_atom": 6, "magnetic_order": "antiferromagnetic"}, "notes_on_the_results": {"notes": ["Every transition is moved up by 0.83 eV, which makes the least direct gap 1.72 eV, as in HSE06. The band gap in HSE06 is 1.61 eV, and without phonons nothing is absorbed between the two.", "The transition across r²SCAN+rVV10's least direct gap is forbidden or nearly so: its Kane energy 2|p|²/m is under 0.01 eV. The first transition at that point whose mean Kane energy is 1 eV or more lies 2.00 eV higher.", "Some polarisation reaches 1 per μm at 1.98 eV, and at 2.12 eV all of them do, a spread of 0.14 eV. The first polarisation lies along b and the last nearly perpendicular to the ab plane, 90° apart.", "Up to 9 eV, the mean ε₂, smoothed by 0.1 eV, has 5 peaks, of which the lowest in energy and the most prominent are 2.9 at 2.4 eV, 9.7 at 4.2 eV, 9.0 at 6.0 eV and 4.9 at 8.4 eV.", "Light of 589 nm lies above the direct gap, so the index there is the real part of a complex one, which we haven't tested and which can change fast with the wavelength. The mean index doesn't rise from 656 nm to 486, where it is 2.83 and 2.55, so it has no Abbe number.", "Sunlight (AM1.5G) offers 25.3 mA/cm² above the band gap of 1.61 eV, of which a film 500 nm thick on a mirror, with no reflection at its front, absorbs 15.9 by direct transitions. With only the radiative loss of a perfect absorber with that gap, a film's efficiency would be 18.9%."]}, "run_times": {"this_property": ["HSE06 single point with band energies, 2 runs (16 atoms, 18 k-points, bands at 6 k-points, spin-polarised): 14 to 61 min each on 16 vCPUs (Intel Xeon).", "PBEsol+U single point, 2 runs (16 atoms, 6 k-points, spin-polarised): 15 s to 5.9 min each on 4 vCPUs (Intel Xeon).", "PBEsol+U search for the lowest filling of the orbitals (16 atoms, 6 k-points, spin-polarised, light settings): 9.3 min on 4 vCPUs (Intel Xeon).", "r²SCAN+rVV10 single point with independent-particle optics, 2 runs (16 atoms, 80 k-points, spin-polarised): 2.5 min (1 k-point for the optics, 50 empty bands) and 20 min (108 empty bands, k·p interpolation between the k-points) on 16 vCPUs.", "Together these used 27 vCPU-hours."]}}